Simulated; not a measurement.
{"formula": "Ca2Sc2Sb2O", "space_group": "I4/mmm", "property": "relaxed structure and formation energy", "method": {"name": "r²SCAN", "program": "dft", "known_error": "On compounds other than oxides and halides in our tests, it missed measured formation enthalpies by 0.06 eV per atom and volumes by 1.6% on average. Its competing phases and elements may have used any of our builds. Put on one zero, their energies agreed within 0.13 meV per atom in nine of ten, but about one magnetic run in fifty ended in another state."}, "notes": ["A learned potential took the relaxation's first steps, and DFT finished it. No distortion of lower symmetry was looked for, except any that an order of spins or orbitals brings, so the crystal may be unstable against one.", "The values with spin–orbit coupling rest on a further run, with no atom moved and the spins started along c. All the others leave it out.", "The hull is built from a list of measured and predicted phases of these elements, in the same method. Most of those were relaxed by a learned potential and then loosely by DFT, which in a few left the potential's cell as it was.", "In our tests the cohesive energies of 22 transition metals missed by 0.4 eV per atom on average, and a compound carries its elements' errors in proportion.", "The states at the Fermi level are averaged over about 0.1 eV.", "The formation energy is relative to fcc Ca, hcp Sc (ferromagnetic in r²SCAN, unlike the real metal; the moments lower that metal by about 40 meV per Sc atom), rhombohedral Sb and O₂ molecules.", "Our list of phases has no other structure of this formula, so none was compared."], "caution": "Some of these results are doubtful; see the notes after them.", "structure": {"cell": {"a": 4.397, "c": 16.46}, "sites": [["Ca", "4e", 0, 0, 0.169], ["Sc", "4c", 0, 0.5, 0], ["Sb", "4e", 0, 0, 0.3689], ["O", "2a", 0, 0, 0]], "relaxed_in": "r²SCAN", "before_relaxation": {"source": "a calculated one from the Alexandria database", "space_group": "I4/mmm", "cell": {"a": 4.41, "c": 16.575}, "sites": [["Ca", "4e", 0, 0, 0.1702], ["Sc", "4c", 0, 0.5, 0], ["Sb", "4e", 0, 0, 0.3694], ["O", "2a", 0, 0, 0]]}}, "values": {"formation_energy_eV_per_atom": -1.736, "energy_above_hull_meV_per_atom": 25, "cohesive_energy_eV_per_atom": 4.61, "band_gap_eV": 0.0, "states_at_fermi_level_per_eV_per_atom": 0.48, "unenhanced_sommerfeld_coefficient_mJ_per_K2_per_mol_of_atoms": 1.13, "density_g_per_cm3": 4.48, "volume_Å3_per_atom": 22.73, "magnetic_order": "antiferromagnetic", "kind_of_order_is_decided_in_this_method": true, "net_moment_μB_per_formula_unit": 0.0, "formation_energy_with_spin_orbit_eV_per_atom": -1.735, "band_gap_with_spin_orbit_eV": 0.0, "states_at_fermi_level_with_spin_orbit_per_eV_per_atom": 0.48, "dimensions_of_bonding": 3, "is_polar": false, "nearest_neighbours_Å": {"Sc–O": 2.2, "Ca–O": 2.78, "Sc–Sb": 3.08}, "neighbours": {"Ca": "1 O at 2.78 Å and 5 Sb (4 at 3.17 and 1 at 3.29 Å)", "Sc": "2 O at 2.20 Å (180° apart), 4 Sb at 3.08 Å and 4 Sc at 3.11 Å", "Sb": "4 Sc at 3.08 Å and 5 Ca (4 at 3.17 and 1 at 3.29 Å)", "O": "4 Sc at 2.20 Å and 2 Ca at 2.78 Å [OSc₄Ca₂ octahedron, uneven bonds]"}, "shortest_distances_of_other_pairs_Å": {"Ca–Sc": 3.55}, "lowest_mixture_of_other_formulas": [{"formula": "Ca5Sb3", "space_group": "Pnma", "share_of_atoms": 0.457, "formation_energy_eV_per_atom": -1.194, "structure_is_from": "the Materials Project"}, {"formula": "Sc5Sb3", "space_group": "Pnma", "share_of_atoms": 0.305, "formation_energy_eV_per_atom": -0.973, "structure_is_from": "the Materials Project"}, {"formula": "Sc2O3", "space_group": "Ia-3", "share_of_atoms": 0.238, "formation_energy_eV_per_atom": -3.857, "structure_is_from": "the Materials Project"}], "energy_above_that_mixture_meV_per_atom": 25}, "notes_on_the_results": {"notes": ["Only some starts reach its moments, and DFT often gives such a metal moments that the real one lacks, so this one's may not be real.", "In its magnetic order, a distortion strains the crystal by up to 0.3%, which is averaged out in the structure that is given."]}, "run_times": {"relaxation_and_ground_state": ["The learned potential PET-MAD, first guess at the structure, which DFT may not use (7 atoms): 10 s on 4 vCPUs (AMD EPYC).", "r²SCAN single point, 12 runs: from 7 s (7 atoms, 243 k-points, light settings) to 33 s (14 atoms, 128 k-points, spin-polarised, light settings) on 4 vCPUs (AMD EPYC), summing to 3.4 min.", "r²SCAN single point, 6 runs (spin-polarised): from 9 s (14 atoms, 128 k-points, light settings) to 39 s (14 atoms, 288 k-points) on 16 vCPUs (AMD EPYC), summing to 2.0 min.", "r²SCAN relaxation, 2 runs (spin-polarised): 17 s (7 atoms, 243 k-points, 6 steps) and 47 s (14 atoms, 288 k-points, 5 steps) on 16 vCPUs (AMD EPYC).", "r²SCAN single point with band energies (14 atoms, 288 k-points, bands at 225 k-points, spin-polarised): 49 s on 16 vCPUs (AMD EPYC).", "r²SCAN single point with density of states (14 atoms, 80 k-points, 640-point k-mesh for the density of states, spin-polarised): 45 s on 16 vCPUs (AMD EPYC).", "r²SCAN+SOC single point with density of states (14 atoms, 80 k-points, 640-point k-mesh for the density of states): 2.5 min on 16 vCPUs (AMD EPYC).", "Together these used 2.2 vCPU-hours."]}}